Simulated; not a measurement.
{"formula": "Sn3N4", "space_group": "Fd-3m", "property": "surface energy and band edges", "of": {"face": "(1 0 0)", "terminations": ["2 N, with 2 Sn at 0.08 Å beneath it as cut", "Sn, with 2 N at 1.05 Å beneath it as cut"]}, "method": {"name": "r²SCAN on a slab", "program": "dft"}, "notes": ["The cut breaks 14.7 Sn–N (2.10 to 2.18 Å) bonds per nm², for the two new faces together.", "The slab's two sides differ, so its energy and stress are their means, and any pair of numbers is in the order of the terminations.", "The slab is bare and stoichiometric. A learned potential (PET-OMat) chose its cut.", "The values leave out spin–orbit coupling."], "caution": "Some of these results are doubtful; see the notes after them.", "structure": {"origin_choice": 2, "cell": {"a": 9.037}, "sites": [["Sn", "8a", 0.125, 0.125, 0.125], ["Sn", "16d", 0.5, 0.5, 0.5], ["N", "32e", 0.259, 0.259, 0.259]], "relaxed_in": "r²SCAN", "starting_structure": "a calculated one from the Materials Project", "slab": {"atoms": 70, "thickness_A": 22.6, "surface_cell": {"a": 6.39, "b": 6.39, "gamma": 90.0}}}, "values": {"mean_surface_energy_J_per_m2": null, "ionisation_energy_eV": null, "electron_affinity_eV": null}, "ground_state": {"method": "r²SCAN", "program": "dft", "energy_above_hull_meV_per_atom": 89, "magnetic_order": "none"}, "notes_on_the_results": {"notes": ["As cut, the slab has an electric field inside, from a polar cut or from charge that passes between its sides, and it wasn't relaxed. Another termination of this face needn't have one. Such a field tilts a slab's levels, and makes its energy depend on its thickness. So its figures are unreliable, and none is given as a value.", "The remaining notes are on the crystal's structure and ground state.", "At its size, the gap in r²SCAN is typically 20 to 40% too narrow, by our tests, and can be under half the real one."], "on_the_method": {"known_error": "None applies, since it gives no value."}}, "run_times": {"this_property": ["The learned potential PET-OMat, first guess at the structure, which DFT may not use (14 atoms): 11 s on 4 vCPUs (AMD EPYC).", "The learned potential PET-OMat, screening and relaxations of candidate slabs, 3 runs (at most 128 atoms): from 2.3 min (1 face) to 9.5 min (8 faces) on 16 vCPUs (AMD EPYC), summing to 18 min.", "r²SCAN relaxation in a fixed cell, 3 runs (84 atoms, cell with vacuum): from 45 s (9 k-points, 7 steps) to 3.9 min (8 k-points, 16 steps) on 16 vCPUs, summing to 5.6 min.", "r²SCAN single point, 4 runs: from 15 s (14 atoms, 190 k-points) to 80 s (84 atoms, 10 k-points, cell with vacuum) on 16 vCPUs, summing to 3.4 min.", "r²SCAN relaxation in a fixed cell, 11 runs (cell with vacuum): from 16 s (28 atoms, 16 k-points, 5 steps) to 6.7 min (140 atoms, 18 k-points, 7 steps) on 16 vCPUs (AMD EPYC), summing to 23 min.", "r²SCAN single point, 21 runs: from 14 s (28 atoms, 120 k-points) to 7.2 min (140 atoms, 45 k-points, cell with vacuum) on 16 vCPUs (AMD EPYC), summing to 36 min.", "r²SCAN single point, 5 runs: from 13 s (14 atoms, 175 k-points) to 63 s (14 atoms, 1,215 k-points) on 4 vCPUs (AMD EPYC), summing to 2.6 min.", "r²SCAN single point with band energies (126 atoms, 10 k-points, bands at 14 k-points, cell with vacuum): 4.4 min on 16 vCPUs (AMD EPYC).", "r²SCAN single point with band energies (14 atoms, 5×5×5 k-mesh, bands at 1 k-point): 7 s on 4 vCPUs (AMD EPYC).", "HSE06 single point with band energies (14 atoms, 5×5×5 k-mesh, bands at 1 k-point): 16 s on 16 vCPUs (AMD EPYC).", "HSE06 single point, 5 runs (cell with vacuum): from 69 s (28 atoms, 16 k-points) to 8.4 min (84 atoms, 8 k-points) on 16 vCPUs (AMD EPYC), summing to 28 min.", "Together these used 32 vCPU-hours.", "These runs were for 6 cuts of its faces together."]}}